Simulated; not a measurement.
{"formula": "Mg2Ge", "space_group": "Fm-3m", "property": "effective masses", "method": {"name": "r²SCAN without spin–orbit coupling or phonons, as the bare bands' conductivity masses, averaged over each edge's carriers at 300 K", "program": "The DFT code and BoltzTraP2 26.3.1", "known_error": "In our tests against HSE06 with spin–orbit coupling, r²SCAN's mean masses were 8% off for the electrons of 12 semiconductors and 13% off for the holes of nine, which were mostly too light."}, "notes": ["The distance to the next band is the least at one k-point, among the states within 0.1 eV of the edge.", "Spin–orbit coupling splits a degenerate valence top, and in our tests on nine cubic crystals made the holes' density-of-states mass 1.8 times lighter."], "caution": "The crystal's structure or ground state is in some doubt; see the notes after the results.", "structure": {"cell": {"a": 6.367}, "sites": [["Mg", "8c", 0.25, 0.25, 0.25], ["Ge", "4a", 0, 0, 0]], "relaxed_in": "r²SCAN", "starting_structure": "a measured one from the Crystallography Open Database"}, "values": {"electron_mass_mₑ": 0.27, "electron_density_of_states_mass_mₑ": 0.58, "effective_density_of_conduction_states_at_300_K_per_cm3": 1.1e+19, "conduction_bottom_at": "X", "distance_to_the_next_conduction_band_eV": 0.51, "hole_mass_mₑ": 0.36, "hole_density_of_states_mass_mₑ": 1.8, "effective_density_of_valence_states_at_300_K_per_cm3": 6.1e+19, "valence_top_at": "Γ", "distance_to_the_next_valence_band_eV": 0.0}, "measured": ["Measured: electron mass 0.18 m_e (quoted in a review).", "Measured: electron mass 0.18 m_e (CaF2 type, lowest conduction subband at X).", "Measured: hole mass 0.31 m_e.", "Measured: hole mass 0.31 m_e (quoted in a review)."], "ground_state": {"method": "r²SCAN", "program": "dft", "energy_above_hull_meV_per_atom": 0, "magnetic_order": "none"}, "notes_on_the_results": {"notes": ["Three bands meet at the valence top.", "The remaining notes are on the crystal's structure and ground state.", "In r²SCAN, a gap as narrow as this crystal's is often half the real one, or less."]}, "run_times": {"this_property": ["r²SCAN single point with band energies, 6 runs (3 atoms, 7×7×7 k-mesh): from 1 s (bands at 35 k-points) to 4 s (bands at 320 k-points) on 4 vCPUs (AMD EPYC), summing to 15 s.", "BoltzTraP2, band interpolation and Boltzmann transport (3 atoms, 4 bands, 615 irreducible k-points): 43 s on 4 vCPUs (AMD EPYC).", "Together these used 3.9 vCPU-minutes."]}}